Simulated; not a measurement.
{"formula": "MoSeS", "space_group": "P-3m1", "property": "electronic permittivity and Born charges", "method": {"name": "HSE06 perturbation theory, with the ions held, on the structure from r²SCAN+rVV10", "program": "dft", "known_error": "In our tests of HSE06 on 19 crystals without moments, the electronic permittivity was typically 2% from the measured one, and at worst 35% too low."}, "notes": ["Those differ slightly, which adds to the error of any difference between the runs, and can by itself fail a check.", "The indices and the reflectance, at normal incidence, hold well below the gap and above the vibrations, and the polarisability is by Clausius and Mossotti's relation. A single permittivity is a mean over directions, and the single index and the reflectance follow from the mean electronic permittivity. The principal indices are listed lowest first, and the birefringence is their spread.", "Tensors have x along a and y in the plane of a and b, and a Born tensor is that of the atom at its site's listed position, with a row for each direction of the field.", "The structure's stability wasn't tested in HSE06."], "caution": "Some of these results are doubtful; see the notes after them.", "values": {"electronic_permittivity": 11.9, "refractive_index": 3.45, "principal_refractive_indices": [2.388, 3.876, 3.876], "birefringence": 1.488, "reflectance_below_the_gap": 0.303, "electronic_polarisability_Å3_per_formula_unit": 11.0, "electronic_permittivity_tensor": [[15.0, 0, 0], [0, 15.0, 0], [0, 0, 5.7]], "born_charges_e": [{"site": "Mo", "mean": -1.09, "tensor": [[-1.39, 0, 0], [0, -1.39, 0], [0, 0, -0.49]]}, {"site": "Se", "mean": 0.72, "tensor": [[0.95, 0, 0], [0, 0.95, 0], [0, 0, 0.27]]}, {"site": "S", "mean": 0.36, "tensor": [[0.44, 0, 0], [0, 0.44, 0], [0, 0, 0.22]]}]}, "structure": {"cell": {"a": 3.241, "c": 12.871}, "sites": [["Mo", "2c", 0, 0, 0.2375], ["Se", "2d", "1/3", "2/3", 0.3688], ["S", "2d", "1/3", "2/3", 0.1193]], "relaxed_in": "r²SCAN+rVV10", "starting_structure": "a calculated one from the Materials Project"}, "ground_state": {"method": "r²SCAN+rVV10", "program": "dft", "energy_above_hull_meV_per_atom": 16, "magnetic_order": "none"}, "notes_on_the_results": {"notes": ["Where the gap without exact exchange is narrow or closed, as it is here, HSE06's electronic permittivity can be far off.", "The remaining notes are on the crystal's structure and ground state.", "At its size, the gap in r²SCAN+rVV10 is typically 20 to 40% too narrow, by our tests, and can be under half the real one."]}, "run_times": {"this_property": ["HSE06 single point (6 atoms, 36 k-points): 8 s on 16 vCPUs (AMD EPYC).", "HSE06 DFPT permittivity and Born charges with their ground state (6 atoms, 36 k-points): 1.8 min on 16 vCPUs (AMD EPYC).", "HSE06 DFPT permittivity and Born charges with their ground state (6 atoms, 225 k-points): 8.4 min on 32 vCPUs (AMD EPYC).", "r²SCAN DFPT permittivity and Born charges with their ground state (6 atoms, 36 k-points): 15 s on 4 vCPUs (AMD EPYC).", "r²SCAN DFPT permittivity and Born charges with their ground state (6 atoms, 225 k-points, 225-point k-mesh for the density and further k-points of its own for the field's response): 40 s on 4 vCPUs (Intel Xeon).", "Together these used 5.1 vCPU-hours."]}}